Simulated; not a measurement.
{"formula": "Cu3Al", "space_group": "Pnma", "property": "relaxed structure and formation energy", "method": {"name": "r²SCAN", "program": "dft", "known_error": "On alloys and other crystals with few anions or none in our tests, it missed measured formation enthalpies by 0.05 eV per atom and volumes by 1.5% on average. Its competing phases and elements may have used any of our builds. Put on one zero, their energies agreed within 0.13 meV per atom in nine of ten, but about one magnetic run in fifty ended in another state."}, "notes": ["A learned potential took the relaxation's first steps, and DFT finished it. No distortion of lower symmetry was looked for, except any that an order of spins or orbitals brings, so the crystal may be unstable against one.", "The hull is built from a list of measured and predicted phases of these elements, in the same method. Most of those were relaxed by a learned potential and then loosely by DFT, which in a few left the potential's cell as it was.", "In our tests the cohesive energies of 22 transition metals missed by 0.4 eV per atom on average, and a compound carries its elements' errors in proportion.", "The states at the Fermi level are averaged over about 0.1 eV.", "A label such as Cu1 counts that element's sites, in the structure's order.", "The formation energy is relative to fcc Cu and fcc Al."], "structure": {"cell": {"a": 4.583, "b": 8.305, "c": 5.108}, "sites": [["Cu", "4c", 0.0727, 0.25, 0.1131], ["Cu", "8d", 0.2488, 0.0001, 0.8648], ["Al", "4c", 0.0674, 0.25, 0.604]], "relaxed_in": "r²SCAN", "before_relaxation": {"source": "a calculated one from the Alexandria database", "space_group": "Pnma", "cell": {"a": 4.65, "b": 8.394, "c": 5.16}, "sites": [["Cu", "4c", 0.0708, 0.25, 0.111], ["Cu", "8d", 0.2491, 0.0005, 0.8631], ["Al", "4c", 0.0663, 0.25, 0.6031]]}}, "values": {"formation_energy_eV_per_atom": -0.156, "energy_above_hull_meV_per_atom": 43, "cohesive_energy_eV_per_atom": 3.97, "band_gap_eV": 0.0, "states_at_fermi_level_per_eV_per_atom": 0.3, "unenhanced_sommerfeld_coefficient_mJ_per_K2_per_mol_of_atoms": 0.72, "density_g_per_cm3": 7.43, "volume_Å3_per_atom": 12.15, "magnetic_order": "none", "dimensions_of_bonding": 3, "is_polar": false, "nearest_neighbours_Å": {"Cu–Al": 2.51}, "neighbours": {"Cu1": "4 Al at 2.51 to 2.60 Å and 8 Cu at 2.55 to 2.68 Å [anticuboctahedron]", "Cu2": "3 Al (1 at 2.54, 1 at 2.55 and 1 at 2.60 Å) and 9 Cu at 2.55 to 2.68 Å [cuboctahedron]", "Al": "10 Cu at 2.51 to 2.60 Å and 2 Al at 2.73 Å [anticuboctahedron]"}, "lowest_mixture_of_other_formulas": [{"formula": "Cu10Al3", "space_group": "P6_3/m", "share_of_atoms": 0.75, "formation_energy_eV_per_atom": -0.188, "structure_is_by_analogy": true}, {"formula": "Cu9Al4", "space_group": "P-43m", "share_of_atoms": 0.25, "formation_energy_eV_per_atom": -0.23, "structure_is_from": "the Materials Project"}], "energy_above_that_mixture_meV_per_atom": 42}, "measured": ["Measured on Cu3Al (phase not stated): formation enthalpy -16.8 kcal/mol (298 K).", "Measured on Cu3Al (phase not stated): formation enthalpy -16.8 kcal/mol, or -0.182 eV/atom (298 K)."], "notes_on_the_results": {"notes": ["The crystal lies 43 meV per atom above another structure of this formula, one from the Materials Project in space group Pmmn. That structure has a formation energy of −0.199 eV per atom and 12.0 Å³ per atom, and is listed with 8 atoms in its primitive cell. On its own mesh of k-points, that structure's gap is zero in r²SCAN. The Materials Project or the COD lists a sample in that space group.", "No lower state came from starting with parallel spins."]}, "run_times": {"relaxation_and_ground_state": ["The learned potential PET-MAD, first guess at the structure, which DFT may not use (16 atoms): 10 s on 4 vCPUs (AMD EPYC).", "r²SCAN single point, 2 runs (16 atoms): 15 s (48 k-points, spin-polarised) and 20 s (180 k-points, light settings) on 4 vCPUs (AMD EPYC).", "r²SCAN single point, 3 runs (16 atoms): from 11 s (180 k-points, spin-polarised, light settings) to 16 s (450 k-points) on 16 vCPUs, summing to 39 s.", "r²SCAN relaxation, 2 runs (16 atoms): 15 s (192 k-points, 6 steps) and 25 s (450 k-points, 5 steps) on 16 vCPUs (AMD EPYC).", "r²SCAN single point with band energies (16 atoms, 224 k-points, bands at 212 k-points): 21 s on 16 vCPUs (Intel Xeon).", "Together these used 30 vCPU-minutes."]}}